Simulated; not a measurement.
{"formula": "Mn3Ni4Al", "space_group": "I4/mmm", "property": "orbital make-up of the electronic states", "method": {"name": "r²SCAN, with Löwdin's projections of the states", "program": "our DFT code", "known_error": "In our tests on 61 crystals, our DFT code and VASP agreed within 0.05 eV on a centre and 1 point on a share nine times in ten, but another choice of orbitals often changes a share by 10 to 60% of itself, and typically moves a centre by 0.1 eV, or by 0.3 for an early metal's d and 0.7 for a metal's p."}, "notes": ["Our DFT code projects the states on free atoms' orbitals, made orthogonal by Löwdin's method, and our own script averages over energy, so counts and shares are approximate.", "A shell's centre is the mean energy of the middle 80% of its filled states, over all its element's atoms, and its marks are the means around their 10% and 90% points. Its count includes its share of the bonds, so a formally empty shell has one too.", "Energies are from the Fermi level, and states are counted down to −12 eV, or −17 for Al 3p. A shell may have gaps between its marks, so its centre is a mean and needn't be a level. Weight in a distant band can pull a mark far out, and the centre too.", "Densities of states are of both spins, and are converged to about 5%, except beside narrow peaks and in dips. Those at the Fermi level are averaged over about 0.1 eV, so beside a steep edge they take in its tail.", "The rest of the states lies in shells that aren't named, such as most elements' outer s, or in no orbital, as between the atoms. Most metals' empty p shells aren't projected on, so their neighbours' counts and shares take in part of that weight.", "The remaining notes are on the crystal's structure and ground state.", "r²SCAN can give a metal moments that are too large, or that the real one lacks, and can choose the wrong order.", "r²SCAN's large moments on Mn made several metals' volumes over 5% too large in our tests."], "structure": {"cell": {"a": 4.01, "c": 12.147}, "sites": [["Mn", "2a", 0, 0, 0], ["Mn", "4e", 0, 0, 0.2513], ["Ni", "8g", 0, 0.5, 0.124], ["Al", "2b", 0, 0, 0.5]], "relaxed_in": "r²SCAN", "starting_structure": "a calculated one from the Alexandria database"}, "values": {"filled_shells": {"Mn 3d": {"electrons_per_atom": 5.6, "centre_eV": -3.01, "lower_mark_eV": -4.9, "upper_mark_eV": -1.5}, "Ni 3d": {"electrons_per_atom": 8.8, "centre_eV": -2.67, "lower_mark_eV": -4.3, "upper_mark_eV": -1.6}, "Al 3p": {"electrons_per_atom": 2.8, "centre_eV": -4.1, "lower_mark_eV": -6.8, "upper_mark_eV": -1.1}}, "states_at_the_fermi_level_per_eV_per_atom": 0.42, "mean_states_per_eV_per_atom_in_ranges_from_the_fermi_level": {"−1.5 to 0 eV": 0.46, "−0.3 to 0 eV": 0.41, "0 to 0.3 eV": 0.44, "0 to 1.5 eV": 0.64}, "shares_at_the_fermi_level_percent": {"Ni 3d": 51, "Mn 3d": 18, "Al 3p": 10, "the rest": 21}, "states_at_the_fermi_level_per_eV_per_atom_of_its_element": {"Mn 3d": 0.2, "Ni 3d": 0.43, "Al 3p": 0.33}}, "ground_state": {"method": "r²SCAN", "program": "our DFT code", "energy_above_hull_meV_per_atom": 15, "magnetic_order": "ferromagnetic"}, "notes_on_the_results": {"notes": ["Within 1.5 eV of the Fermi level the density of states, per eV and atom and averaged over about 0.1 eV, is highest (1.31) at the lower end of that range. Within 1.5 eV of the Fermi level it is lowest (0.18) at −0.70 eV."]}, "run_times": {"this_property": ["Our DFT code, r²SCAN single point with density of states (8 atoms, 9×9×9 k-mesh, 17×17×17 k-mesh for the density of states, spin-polarised): 27 s on 16 vCPUs (AMD EPYC)."]}}